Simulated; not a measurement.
{"formula": "Sr2MnRh3Ge4", "space_group": "P-4m2", "property": "magnetic ground state among collinear orders", "method": {"name": "r²SCAN", "program": "dft", "known_error": "On metals of V to Ni other than oxides and halides in our tests, it told rightly whether a magnet has a net moment or is an antiferromagnet in 82 of 96, made strong magnets' net moments 14% too large on average, and gave moments to 13 of 22 that have no magnetic order. Its competing phases and elements may have used any of our builds. Put on one zero, their energies agreed within 0.13 meV per atom in nine of ten, but about one magnetic run in fifty ended in another state."}, "notes": ["The moments are spins alone, and a site's is that within a sphere whose radius is about 0.4 of its atom's shortest bond.", "A label such as Rh1 counts that element's sites, in the structure's order.", "The polarisation is averaged over about 0.1 eV.", "Moments that are too large can reverse the polarisation's sign, as they do in iron.", "In our tests r²SCAN made most magnetic metals' net moments too large, a few by over half. A weak moment can be several times too large, and even a large one may not be real."], "caution": "Some of these results are doubtful; see the notes after them.", "structure": {"cell": {"a": 4.29, "c": 10.38}, "sites": [["Sr", "2g", 0, 0.5, 0.2532], ["Mn", "1a", 0, 0, 0], ["Rh", "1b", 0.5, 0.5, 0], ["Rh", "2g", 0, 0.5, 0.6213], ["Ge", "1c", 0.5, 0.5, 0.5], ["Ge", "1d", 0, 0, 0.5], ["Ge", "2g", 0, 0.5, 0.8699]], "relaxed_in": "r²SCAN", "starting_structure": "a calculated one from the Alexandria database"}, "values": {"magnetic_order": "ferromagnetic", "kind_of_order_is_decided_in_this_method": false, "net_moment_μB_per_formula_unit": 3.08, "magnetisation_T": 0.19, "site_moments_μB": {"Mn": 3.61, "Rh1": -0.19, "Ge3": -0.11}, "spin_polarisation_at_fermi_level_percent": 10, "list_of_orders": [{"order": "spins opposed in half of the Mn–Mn pairs at 4.29 Å and none at 10.38 Å", "energy_meV_per_magnetic_atom": -12.2}, {"order": "spins opposed in none of the Mn–Mn pairs at 4.29 Å and all at 10.38 Å", "energy_meV_per_magnetic_atom": -7.3}, {"order": "spins opposed in half of the Mn–Mn pairs at 4.29 Å and all at 10.38 Å", "energy_meV_per_magnetic_atom": -6.8}, {"order": "spins opposed in none of the Mn–Mn pairs at 4.29 Å and half at 10.38 Å", "energy_meV_per_magnetic_atom": -0.5}, {"order": "parallel spins", "energy_meV_per_magnetic_atom": 0}, {"order": "spins opposed in all of the Mn–Mn pairs at 4.29 Å and all at 10.38 Å", "energy_meV_per_magnetic_atom": 172}]}, "ground_state": {"method": "r²SCAN", "program": "dft", "energy_above_hull_meV_per_atom": 131}, "notes_on_the_results": {"notes": ["By their coarse meshes of k-points, the list's energies can be several meV off.", "The magnetic order is undecided, since the lowest states are too close to rank with confidence. One of them has opposed spins and no net moment, and the values are for another.", "This is the lowest state found from nine collinear starts. The list's distances and energies, per Mn, are from rougher runs with fewer k-points, on the structure relaxed from parallel spins. With the two compared states relaxed and with the full k-points, the best other state lies 0.7 meV per Mn higher. The list leaves out further states, from +8.6 up."]}}